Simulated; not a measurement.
{"formula": "Sc6Ga2Al", "space_group": "Immm", "property": "plasma frequency and Fermi velocity", "method": {"name": "r²SCAN", "program": "The DFT code and BoltzTraP2 26.3.1", "known_error": "In our tests on 28 metals, its plasma frequencies missed the measured ones by 13% in the median and were mostly too high, most of all in the magnets Fe and FeSn, at 1.7 and 2.6 times the measured."}, "notes": ["BoltzTraP2 interpolated the bands from 677 irreducible k-points. The sums over the Fermi surface are at 300 K, without spin–orbit coupling. The plasma frequency is Drude's, unscreened. All electrons are taken to have one mean free path λ, which isn't calculated. Correlations that make electrons heavier are left out."], "structure": {"cell": {"a": 8.822, "b": 8.966, "c": 9.856}, "sites": [["Sc", "8l", 0, 0.2049, 0.1799], ["Sc", "8m", 0.3026, 0, 0.2435], ["Sc", "8n", 0.3175, 0.2755, 0], ["Ga", "4e", 0.1554, 0, 0], ["Ga", "4i", 0, 0, 0.3757], ["Al", "2b", 0, 0.5, 0.5], ["Al", "2d", 0.5, 0, 0.5]], "relaxed_in": "r²SCAN", "starting_structure": "a calculated one from the Alexandria database"}, "values": {"plasma_frequency_eV": 1.18, "rms_fermi_velocity_1e5_m_per_s": 1.53, "resistivity_times_mean_free_path_1e-16_ohm_m2": 59.6, "lowest_plasma_frequency_eV": 0.94, "highest_plasma_frequency_eV": 1.46, "resistivity_times_mean_free_path_along_best_axis_1e-16_ohm_m2": 39.8, "resistivity_times_mean_free_path_along_worst_axis_1e-16_ohm_m2": 83.9}, "ground_state": {"method": "r²SCAN", "program": "dft", "energy_above_hull_meV_per_atom": 23, "magnetic_order": "none"}, "notes_on_the_results": {"notes": ["The plasma frequency is 1.46 eV along b, 1.08 along c and 0.94 along a, with a root mean square of 1.18. On their own k-mesh, these sums have 0.49 states per eV and atom at the Fermi level.", "The resistivity times λ is 39.8 × 10⁻¹⁶ Ω m² along b, 75.3 along c and 83.9 along a, with a harmonic mean of 59.6."]}, "run_times": {"this_property": ["r²SCAN single point with band energies, 7 runs (18 atoms, 5×5×5 k-mesh): from 10 s (bands at 38 k-points) to 56 s (bands at 677 k-points) on 16 vCPUs (AMD EPYC), summing to 3.7 min.", "BoltzTraP2, band interpolation and Boltzmann transport, 4 runs (18 atoms, 10 bands): from 3 s (38 irreducible k-points) to 6 s (677 irreducible k-points) on 4 vCPUs (AMD EPYC), summing to 15 s.", "Together these used 61 vCPU-minutes."]}}